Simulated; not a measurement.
{"formula": "Cu2MgSiSe4", "space_group": "Pmn2_1", "property": "point defect", "of": {"defect": "Cu on Mg's site"}, "method": {"name": "r²SCAN supercell at one k-point, searched from several starting structures in PBEsol, corrected for its size, and set against HSE06's band edges, with the energies of the states that are stable or nearly so from a larger supercell of 160 atoms", "program": "VASP 6.6.1, with our DFT code for the band edges and the permittivity, and pydefect 0.10.1 for the correction", "known_error": "This sort of defect wasn't checked systematically, but donors' levels deeper than 0.1 eV were 0.4 eV from measured ones on average, and anion vacancies' 0.6 eV; formation energies were 0.5 eV off for Schottky and Frenkel pairs, nearly all in halides, and a like calculation of neutral oxygen vacancies was 0.8 eV off; those tests had no larger supercell."}, "notes": ["Charges from +1 to −3 were calculated, in a supercell of 64 atoms whose images lie 12.3 Å apart. There, at one mean-value k-point, away from Γ, VASP relaxed 24 defect structures with PBEsol, and then, with r²SCAN, the best at each charge that the defect held. A relaxation stops, often at its first step in the second functional, once it is predicted to gain under 4 meV more in the first or 8 meV in the second, and that gain is counted. One that runs out of steps may have up to 50 meV left. The size correction (after Kumagai and Oba) uses a static permittivity of 8.8 to 9.3 by axis.", "Where Cu has a partly filled d or f shell, its levels are less sure, since r²SCAN misplaces such a shell.", "The remaining notes are on the crystal's structure and ground state.", "r²SCAN puts Cu's and Ag's filled d levels too high, so such a compound's gap is typically 0.6 to 1.1 eV too narrow, and can close."], "caution": "Some of these results are doubtful; see the notes after them.", "values": {"host_band_gap_eV": 2.1, "stable_charges": [0, -1], "transition_levels": [{"charges": "0/-1", "above_valence_band_eV": 0.12, "below_conduction_band_eV": 1.98, "kind": "probably a shallow acceptor"}], "formation_energy_with_fermi_level_at_valence_band_top_eV": {"0": 0.72, "-1": 0.84}, "formation_energy_with_fermi_level_in_mid_gap_eV": -0.21, "growth_for_these_energies": {"favours_the_defect": "most", "chemical_potentials_from_elements_at_0_K_eV": {"Cu": 0.0, "Mg": -2.36}, "in_equilibrium_with": ["the phases into which the crystal would decompose, in its place", "elemental Cu", "solid Cu₃SiSe₄ from OQMD", "solid Mg₂SiSe₄ from the Materials Project"]}, "unpaired_electrons": {"0": 1, "-1": 0}}, "structure": {"cell": {"a": 7.955, "b": 6.782, "c": 6.514}, "sites": [["Cu", "4b", 0.2474, 0.177, 0], ["Mg", "2a", 0, 0.3461, 0.4889], ["Si", "2a", 0, 0.6764, 0.9913], ["Se", "2a", 0, 0.3533, 0.8868], ["Se", "2a", 0, 0.6967, 0.344], ["Se", "4b", 0.2315, 0.8409, 0.8678]], "relaxed_in": "r²SCAN", "starting_structure": "a measured one from the Crystallography Open Database"}, "ground_state": {"method": "r²SCAN", "program": "our DFT code", "energy_above_hull_meV_per_atom": 14, "magnetic_order": "none"}, "notes_on_the_results": {"notes": ["Aligned by the mean electrostatic potential, HSE06's valence-band top lies 0.65 eV below r²SCAN's, and its conduction-band bottom 0.11 eV above r²SCAN's, whose gap is 1.34 eV with the supercell's settings. Unless it is said below, a deep level stays put while those edges move, so its depth changes by that edge's shift.", "With r²SCAN, VASP also relaxed the states that are stable or nearly so in a larger supercell, of 160 atoms whose images lie 15.9 Å apart, and corrected them likewise. That changed their energies by 0.00 eV at 0 and −0.02 eV at −1. The results include those changes, while the structures and any other state's energy are the first cell's. Counting from the valence-band top, the first cell alone gave (0/−1) at 0.14 eV.", "At a charge of 0 the hole has a wide orbital made of the band's own states, so that hole's energy is counted from the valence-band top, and moves with it from r²SCAN to HSE06.", "At a charge of −1, it has 4 Se at 2.42 to 2.48 Å, where Mg had 4 Se at 2.56 to 2.61 Å. At a charge of 0, with one unpaired electron, it has 4 Se at 2.42 to 2.48 Å, where Mg had 4 Se at 2.56 to 2.61 Å.", "These energies put the crystal 14 meV per atom above its competing phases of other formulas, which is within the functional's error, so it is taken as level with them, which narrows the chemical potentials' range or fixes them.", "With the Fermi level at the valence-band top, the formation energy is 6.29 eV at a charge of −3. By these runs that charge is never stable, and in a larger cell the defect may not keep it.", "With the Fermi level less than 1.26 eV below the conduction-band bottom its energy is below zero, so it would form until it had pushed the Fermi level back.", "The level (0/−1) is probably shallow, since nearly all of its depth is the correction for the cell's size. Only the nearest neighbours are listed, so longer bonds may be left out."]}, "run_times": {"this_property": ["Our DFT code, r²SCAN single point (16 atoms, 36 k-points): 23 s on 4 vCPUs (AMD EPYC).", "Our DFT code, HSE06 single point with band energies (16 atoms, 54 k-points, bands at 5 k-points): 5.0 min on 16 vCPUs (AMD EPYC).", "Our DFT code, r²SCAN single point with band energies (16 atoms, 54 k-points, bands at 4 k-points): 20 s on 4 vCPUs (AMD EPYC).", "Our DFT code, r²SCAN DFPT Γ-point phonons, permittivity and Born charges with their ground state (16 atoms, 72 k-points, further k-points of its own for the field's response): 10 min on 4 vCPUs (Intel Xeon 6975P-C).", "pydefect, finite-size charge corrections, 25 runs: 2 to 4 s each on 4 vCPUs (AMD EPYC), summing to 68 s.", "Its runs, timed or not, include those on the perfect crystal, and any on an element, but not those behind its hull of competing phases."]}}